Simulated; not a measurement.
{"formula": "In2SeS2", "space_group": "I4_1md", "property": "Seebeck coefficient against doping and temperature", "of": {"carriers": "electrons"}, "method": {"name": "Boltzmann equation at a constant relaxation time, on HSE06's bands with spin–orbit coupling, as our own script fitted them to its levels and r²SCAN's", "program": "The DFT code and BoltzTraP2 26.3.1"}, "notes": ["BoltzTraP2 interpolated the bands from 52 k-points that symmetry leaves distinct, and misses further points near the edges by about 2 meV.", "Each mass is that of one parabolic band with as many electrons and the same conductivity or Seebeck coefficient.", "The values without an axis are for grains of all orientations side by side.", "While one sign of carrier conducts, the coefficient depends on how the relaxation time changes with energy, and not on its length. The second set of values has scattering in proportion to the density of states, which in doped crystals missed measurements by more, nearly always falling short, and sometimes had the wrong sign.", "The highest power factor is sought among the dopings of 10¹⁷ to 10²¹ per cm³ that give the coefficient the carriers' own sign, and leave the Fermi level within 0.5 eV of the gap.", "Doping only moves the Fermi level in the static crystal's bands, which is crude at 10²¹ per cm³. Phonon drag and polarons are left out, and whether the crystal can be so doped or so heated isn't calculated.", "The remaining notes are on the crystal's structure and ground state.", "The gap in r²SCAN+rVV10 is typically 20 to 30% too narrow, by our tests."], "caution": "Some of these results are doubtful; see the notes after them.", "structure": {"cell": {"a": 7.324, "c": 11.245}, "sites": [["In", "8b", 0, 0.234, 0], ["Se", "4a", 0, 0, 0.6066], ["S", "8b", 0, 0.2499, 0.2194]], "relaxed_in": "r²SCAN+rVV10", "starting_structure": "a calculated one, made by putting other elements into a structure from the Materials Project or the Crystallography Open Database and relaxing it with the learned potential PET-OMat"}, "values": {"net_doping_per_cm3": [1e+18, 1e+19, 1e+20, 1e+21], "seebeck_coefficient_microvolt_per_K": {"300 K": [-330, -149, -41, null], "600 K": [-420, -229, -80, null], "900 K": [-475, -281, -114, null]}, "seebeck_coefficient_with_scattering_by_density_of_states_microvolt_per_K": {"300 K": [-281, -109, -18, null], "600 K": [-368, -179, -41, null], "900 K": [-418, -225, -64, null]}, "seebeck_coefficient_by_axis_microvolt_per_K": {"a": {"300 K": [-330, -149, -41, null], "600 K": [-420, -229, -80, null], "900 K": [-476, -281, -115, null]}, "c": {"300 K": [-329, -149, -41, null], "600 K": [-420, -228, -79, null], "900 K": [-475, -280, -113, null]}}, "conductivity_over_relaxation_time_1e18_per_ohm_m_s": {"300 K": [0.097, 0.95, 8.1, null], "600 K": [0.092, 0.9, 7.9, null], "900 K": [0.086, 0.85, 7.6, null]}, "conductivity_over_relaxation_time_by_axis_1e18_per_ohm_m_s": {"a": {"300 K": [0.098, 0.96, 8.2, null], "600 K": [0.092, 0.91, 8.0, null], "900 K": [0.087, 0.86, 7.6, null]}, "c": {"300 K": [0.096, 0.94, 7.9, null], "600 K": [0.09, 0.89, 7.7, null], "900 K": [0.085, 0.84, 7.4, null]}}, "fermi_level_above_the_conduction_band_bottom_eV": {"300 K": [-0.03, 0.05, 0.25, null], "600 K": [-0.12, 0.01, 0.24, null], "900 K": [-0.24, -0.05, 0.22, null]}, "conductivity_mass_in_electron_masses": {"300 K": [0.29, 0.3, 0.35, null], "600 K": [0.31, 0.31, 0.36, null], "900 K": [0.33, 0.33, 0.37, null]}, "seebeck_mass_in_electron_masses": {"300 K": [0.28, 0.28, 0.29, null], "600 K": [0.28, 0.28, 0.3, null], "900 K": [0.29, 0.29, 0.3, null]}, "highest_power_factor_over_relaxation_time_1e10_W_per_m_K2_s": {"300 K": 2.1, "600 K": 5.7, "900 K": 10}, "doping_at_that_power_factor_per_cm3": {"300 K": 1e+19, "600 K": 3e+19, "900 K": 7e+19}, "seebeck_coefficient_at_that_power_factor_microvolt_per_K": {"300 K": -136, "600 K": -139, "900 K": -140}, "gap_of_these_bands_eV": 2.64}, "ground_state": {"method": "r²SCAN+rVV10", "program": "dft", "energy_above_hull_meV_per_atom": 70, "magnetic_order": "none"}, "notes_on_the_results": {"notes": ["The bands are r²SCAN's, corrected by a fit to HSE06's own levels at 35 k-points. Near the edges the fit misses a point that is left out of it by about 3 meV, on average.", "The bands have a gap of 2.64 eV, against a gap of 2.11 eV in r²SCAN with spin–orbit coupling.", "Within 0.3 eV of their bottom, the conduction bands have minima at Γ (one valley).", "A null Seebeck coefficient at one doping is where the Fermi level would lie over 0.5 eV beyond the gap, which wasn't calculated."], "on_the_method": {"known_error": "In our only tests with gaps over 1 eV in r²SCAN, on three oxides and TiCoSb, whose gaps reach 2.2 eV, it fell short of all 14 measured coefficients, typically by a third."}}, "run_times": {"this_property": ["r²SCAN single point, 2 runs (10 atoms): 10 s (32 k-points) and 17 s (5×5×5 k-mesh) on 4 vCPUs (AMD EPYC).", "r²SCAN single point with band energies, 2 runs (10 atoms, 32 k-points): 10 s (bands at 3 k-points) and 19 s (bands at 42 k-points) on 4 vCPUs (AMD EPYC).", "r²SCAN+SOC single point with band energies, 3 runs (10 atoms, 32 k-points): from 17 s (bands at 19 k-points) to 33 s (bands at 48 k-points) on 16 vCPUs (AMD EPYC), summing to 68 s.", "r²SCAN+SOC single point with band energies (10 atoms, 32 k-points, bands at 5 k-points): 30 s on 4 vCPUs (AMD EPYC).", "Gaussian-process model of a hybrid's correction to the bands, 3 runs: 1 to 2 s each on 4 vCPUs (Intel Xeon), summing to 4 s.", "HSE06+SOC single point with band energies, 2 runs (10 atoms, 16 k-points, light settings): 4.0 min (bands at 12 k-points) and 6.6 min (bands at 18 k-points) on 16 vCPUs (AMD EPYC).", "BoltzTraP2, band interpolation and Boltzmann transport (10 atoms, 16 bands, 52 irreducible k-points): 5 s on 4 vCPUs (Intel Xeon).", "BoltzTraP2, band interpolation and search for valleys (10 atoms, 16 bands, 52 irreducible k-points): 2 s on 4 vCPUs (Intel Xeon).", "Together these used 3.3 vCPU-hours."]}}